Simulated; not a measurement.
{"formula": "TiMo", "space_group": "Pmmn", "property": "orbital make-up of the electronic states", "method": {"name": "r²SCAN, with Löwdin's projections of the states", "program": "our DFT code", "known_error": "In our tests on 61 crystals, our DFT code and VASP agreed within 0.05 eV on a centre and 1 point on a share nine times in ten, but another choice of orbitals often changes a share by 10 to 60% of itself, and typically moves a centre by 0.1 eV, or by 0.3 for an early metal's d and 0.7 for a metal's p."}, "notes": ["Our DFT code projects the states on free atoms' orbitals, made orthogonal by Löwdin's method, and our own script averages over energy, so counts and shares are approximate.", "A shell's centre is the mean energy of the middle 80% of its filled states, over all its element's atoms, and its marks are the means around their 10% and 90% points. Its count includes its share of the bonds, so a formally empty shell has one too.", "Energies are from the Fermi level, and states are counted down to −17 eV. A shell may have gaps between its marks, so its centre is a mean and needn't be a level. Weight in a distant band can pull a mark far out, and the centre too.", "Densities of states are of both spins, and are converged to about 5%, except beside narrow peaks and in dips. Those at the Fermi level are averaged over about 0.1 eV, so beside a steep edge they take in its tail.", "The rest of the states lies in shells that aren't named, such as most elements' outer s, or in no orbital, as between the atoms. Most metals' empty p shells aren't projected on, so their neighbours' counts and shares take in part of that weight."], "values": {"filled_shells": {"Ti 3d": {"electrons_per_atom": 2.9, "centre_eV": -1.32, "lower_mark_eV": -3.0, "upper_mark_eV": -0.3}, "Mo 4d": {"electrons_per_atom": 5.3, "centre_eV": -2.13, "lower_mark_eV": -3.8, "upper_mark_eV": -0.6}}, "states_at_the_fermi_level_per_eV_per_atom": 0.94, "mean_states_per_eV_per_atom_in_ranges_from_the_fermi_level": {"−1.5 to 0 eV": 1.32, "−0.3 to 0 eV": 1.01, "0 to 0.3 eV": 0.74, "0 to 1.5 eV": 0.78}, "shares_at_the_fermi_level_percent": {"Ti 3d": 54, "Mo 4d": 30, "the rest": 16}, "states_at_the_fermi_level_per_eV_per_atom_of_its_element": {"Ti 3d": 1.02, "Mo 4d": 0.56}}, "structure": {"origin_choice": 2, "cell": {"a": 3.162, "b": 4.467, "c": 9.115}, "sites": [["Ti", "2a", 0.25, 0.25, 0.026], ["Ti", "2b", 0.25, 0.75, 0.2527], ["Mo", "2a", 0.25, 0.25, 0.4931], ["Mo", "2b", 0.25, 0.75, 0.741]], "relaxed_in": "r²SCAN", "starting_structure": "a calculated one from the Open Quantum Materials Database"}, "ground_state": {"method": "r²SCAN", "program": "our DFT code", "energy_above_hull_meV_per_atom": 30, "magnetic_order": "none"}, "notes_on_the_results": {"notes": ["Within 1.5 eV of the Fermi level the density of states, per eV and atom and averaged over about 0.1 eV, is highest (1.68) at −0.55 eV. Within 1.5 eV of the Fermi level it is lowest (0.65) at +0.25 eV.", "The remaining notes are on the crystal's structure and ground state.", "Another structure of this formula, one from Alexandria in space group Imma, lies 23 meV per atom below the crystal."]}, "run_times": {"this_property": ["Our DFT code, r²SCAN single point with density of states (8 atoms, 352 k-points, 2,520-point k-mesh for the density of states): 30 s on 16 vCPUs (Intel Xeon)."]}}